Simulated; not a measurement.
{"formula": "HfZrBi", "space_group": "Pnma", "property": "Bader charges", "method": {"name": "r²SCAN, with Bader's analysis of the density", "program": "our DFT code", "known_error": "In our tests on over 100 crystals, our DFT code's and VASP's mean charges of an element differed by 0.01 e in the median, and by about 0.3 e at most, in perchlorates, where our DFT code's match a calculation with all the electrons."}, "notes": ["A Bader charge is not an oxidation state: in a salt it's usually smaller, and in an alloy it also counts how the atoms share the space.", "Our own script averages the atoms' charges, and gives any maximum of the density on a bond between two like atoms of a non-metal or metalloid to those atoms.", "Electrons between the atoms, as in an electride, count as an atom's unless the density has a maximum there.", "The values leave out spin–orbit coupling."], "values": {"mean_charges_e": {"Hf": 0.56, "Zr": 0.94, "Bi": -1.49}, "mean_basin_volumes_Å3": {"Hf": 20.1, "Zr": 18.9, "Bi": 31.5}}, "structure": {"cell": {"a": 7.501, "b": 3.961, "c": 9.494}, "sites": [["Hf", "4c", 0.122, 0.25, 0.0744], ["Zr", "4c", 0.0814, 0.25, 0.7032], ["Bi", "4c", 0.2088, 0.25, 0.3857]], "relaxed_in": "r²SCAN", "starting_structure": "a calculated one from the Alexandria database"}, "ground_state": {"method": "r²SCAN", "program": "our DFT code", "energy_above_hull_meV_per_atom": 30, "magnetic_order": "none"}, "run_times": {"this_property": ["Our DFT code, r²SCAN single point with Bader charges (12 atoms, 320 k-points): 29 s on 16 vCPUs (Intel Xeon)."]}}